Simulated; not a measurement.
{"formula": "Ta2AlC", "space_group": "P6_3/mmc", "property": "relaxed structure and formation energy", "method": {"name": "r²SCAN", "program": "dft", "known_error": "On alloys and other crystals with few anions or none in our tests, it missed measured formation enthalpies by 0.05 eV per atom and volumes by 1.5% on average. Its competing phases and elements may have used any of our builds. Put on one zero, their energies agreed within 0.13 meV per atom in nine of ten, but about one magnetic run in fifty ended in another state."}, "notes": ["A learned potential took the relaxation's first steps, and DFT finished it. No distortion of lower symmetry was looked for, except any that an order of spins or orbitals brings, so the crystal may be unstable against one.", "The values with spin–orbit coupling rest on a further run, with no atom moved. All the others leave it out.", "The hull is built from a list of measured and predicted phases of these elements, in the same method. Most of those were relaxed by a learned potential and then loosely by DFT, which in a few left the potential's cell as it was.", "In our tests the cohesive energies of 22 transition metals missed by 0.4 eV per atom on average, and a compound carries its elements' errors in proportion.", "The states at the Fermi level are averaged over about 0.1 eV.", "The formation energy is relative to bcc Ta, fcc Al and graphite.", "Our list of phases has no other structure of this formula, so none was compared."], "values": {"formation_energy_eV_per_atom": -0.594, "energy_above_hull_meV_per_atom": 5, "cohesive_energy_eV_per_atom": 7.37, "band_gap_eV": 0.0, "states_at_fermi_level_per_eV_per_atom": 0.31, "unenhanced_sommerfeld_coefficient_mJ_per_K2_per_mol_of_atoms": 0.74, "density_g_per_cm3": 11.67, "volume_Å3_per_atom": 14.26, "magnetic_order": "none", "formation_energy_with_spin_orbit_eV_per_atom": -0.597, "band_gap_with_spin_orbit_eV": 0.0, "states_at_fermi_level_with_spin_orbit_per_eV_per_atom": 0.35, "dimensions_of_bonding": 3, "is_polar": false, "nearest_neighbours_Å": {"Ta–C": 2.18, "Ta–Al": 2.85}, "neighbours": {"Ta": "3 C at 2.18 Å, 3 Al at 2.85 Å and 9 Ta (6 at 3.07 and 3 at 3.08 Å)", "Al": "6 Ta at 2.85 Å and 6 Al at 3.07 Å [anticuboctahedron]", "C": "6 Ta at 2.18 Å [CTa₆ octahedron]"}, "lowest_mixture_of_other_formulas": [{"formula": "Ta2C", "space_group": "P-3m1", "share_of_atoms": 0.375, "formation_energy_eV_per_atom": -0.698, "structure_is_from": "the Materials Project"}, {"formula": "Ta3AlC2", "space_group": "P6_3/mmc", "share_of_atoms": 0.375, "formation_energy_eV_per_atom": -0.653, "structure_is_from": "the Materials Project"}, {"formula": "TaAl3", "space_group": "I4/mmm", "share_of_atoms": 0.25, "formation_energy_eV_per_atom": -0.369, "structure_is_from": "the Materials Project"}], "energy_above_that_mixture_meV_per_atom": 5}, "measured": ["The measured bulk modulus is 251 GPa, by compression in a diamond-anvil cell (Manoun et al., Physical Review B, 2006).", "The measured isotropic shear modulus is 121 GPa, on a hot-pressed polycrystal (quoted by Stikkelman, thesis, 2016).", "The measured isotropic Young's modulus is 292 GPa, on a hot-pressed polycrystal (quoted by Stikkelman, thesis, 2016).", "The measured hardness is 4.4 GPa, a Vickers hardness, on a hot-pressed polycrystal (quoted by Stikkelman, thesis, 2016).", "Measured: Sommerfeld coefficient 1.77 mJ/(K²·mol of atoms) (211 MAX phase, low-temperature heat capacity).", "Measured: band gap 0 eV (211 MAX phase, a metal, no gap).", "Measured: density 11.46 g/cm³.", "Measured: density 11.82 g/cm³."], "structure": {"cell": {"a": 3.075, "c": 13.932}, "sites": [["Ta", "4f", "1/3", "2/3", 0.5904], ["Al", "2c", "1/3", "2/3", 0.25], ["C", "2a", 0, 0, 0]], "relaxed_in": "r²SCAN", "before_relaxation": {"source": "a calculated one from the Materials Project", "space_group": "P6_3/mmc", "cell": {"a": 3.08, "c": 13.933}, "sites": [["Ta", "4f", "1/3", "2/3", 0.5899], ["Al", "2c", "1/3", "2/3", 0.25], ["C", "2a", 0, 0, 0]]}}, "notes_on_the_results": {"notes": ["Through its 3 C, Ta shares edges with 3 Ta, and corners with 9 Ta (Ta–C–Ta 90 to 180°). That count leaves out Al.", "The relaxed crystal is itself among the listed phases, one from the Materials Project, and the Materials Project or the COD lists a sample in its space group.", "No lower state came from starting with parallel spins."]}, "run_times": {"relaxation_and_ground_state": ["r²SCAN single point, 5 runs (8 atoms): from 3 s (128 k-points, spin-polarised) to 11 s (432 k-points, spin-polarised, light settings) on 4 vCPUs, summing to 29 s.", "r²SCAN relaxation, 2 runs (8 atoms): 10 s (432 k-points, 5 steps) and 12 s (1,024 k-points, 4 steps) on 4 vCPUs.", "r²SCAN single point with band energies (8 atoms, 507 k-points, bands at 164 k-points): 13 s on 4 vCPUs (Intel Xeon 6975P-C).", "r²SCAN single point with density of states (8 atoms, 300 k-points, 2,400-point k-mesh for the density of states): 21 s on 4 vCPUs (Intel Xeon).", "r²SCAN+SOC single point with density of states (8 atoms, 300 k-points, 2,400-point k-mesh for the density of states): 10 s on 16 vCPUs (AMD EPYC).", "Together these used 8.3 vCPU-minutes."]}}